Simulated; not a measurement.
{"formula": "WO3", "space_group": "Pbcm", "property": "quasiparticle band gap", "method": {"name": "G₀W₀ from r²SCAN, without phonons or spin–orbit coupling, but for the values that name the coupling", "program": "dft", "known_error": "In our tests on 47 oxides of early transition metals, G₀W₀ from r²SCAN was nearly always too wide: by 0.3 eV on average against ten band gaps, and by 1.2 against 37 edges of absorption. With Ti, V or Cr that is probably partly because our basis is incomplete."}, "notes": ["For the gap with spin–orbit coupling, each band edge is moved as the coupling moves it in r²SCAN.", "Excitons absorb light below this gap: by some tens of meV in a covalent semiconductor, by up to several tenths of an eV in an oxide, and by 1 to 4 eV where molecular ions or separate groups, such as NO₂⁻ or VO₄³⁻, hold them.", "The DFT code gives the quasiparticle levels, and our own scripts extrapolate them in plane waves and k-points and interpolate them onto a denser mesh of k-points.", "Coordinates of k are in the reciprocal axes of the conventional cell.", "The remaining notes are on the crystal's structure and ground state.", "A real form can lie above another if it is made at high pressure or temperature. DFT can also misrank two forms, as r²SCAN puts rutile above anatase, and hcp Co above bcc."], "caution": "The crystal's structure or ground state is in some doubt; see the notes after the results.", "values": {"band_gap_eV": 2.99, "gap_type": "indirect, but nearly direct", "valence_top_at": "zone-boundary point k = (0.5, 0, 0)", "conduction_bottom_at": "Γ", "least_direct_gap_eV": 3.01, "least_direct_gap_at": "Γ", "numerical_error_eV": 0.07, "quasiparticle_weight_at_valence_top": 0.73, "quasiparticle_weight_at_conduction_bottom": 0.79, "gap_between_the_same_states_in_r²SCAN_eV": 1.9, "gap_between_the_same_states_with_bare_exchange_eV": 11.2, "band_gap_with_spin_orbit_eV": 2.92, "least_direct_gap_with_spin_orbit_eV": 2.95}, "measured": ["Measured on WO3 (γ, monoclinic I): band gap 2.6 eV (298 K).", "Measured on WO3 (P21/c): band gap 2.8 eV (n-type).", "Measured on WO3 (P21/c): band gap 2.6 eV (n-type).", "Measured on WO3 (P21/c): smallest direct gap 3.5 eV (direct optical gap, photoelectrochemical)."], "structure": {"cell": {"a": 3.874, "b": 7.728, "c": 7.461}, "sites": [["W", "4d", 0.0495, 0.2182, 0.25], ["O", "4c", 0.9957, 0.25, 0], ["O", "4d", 0.005, 0.9905, 0.25], ["O", "4d", 0.4958, 0.7374, 0.25]], "relaxed_in": "r²SCAN", "starting_structure": "a calculated one from the Materials Project"}, "ground_state": {"method": "r²SCAN", "program": "dft", "energy_above_hull_meV_per_atom": 7, "band_gap_eV": 1.9, "band_gap_with_spin_orbit_eV": 1.83, "magnetic_order": "none"}, "notes_on_the_results": {"notes": ["Other k-points, in another valley or along a flat band, lie so near an edge in energy that whether the gap is direct is too close to tell. Taken at face value, the valence band is 0.02 eV lower at Γ than at the zone-boundary point k = (0.5, 0, 0), and the conduction band is 0.02 eV higher at the zone-boundary point k = (0.5, 0, 0) than at Γ.", "On 32 k-points, with the screening and the empty bands cut off at 100 eV, G₀W₀'s gap is an unconverged 2.78 eV. Extrapolating the mesh, from 16 and 32 points, changes that by −0.03 eV. Extrapolating the basis, by runs with harder PAW files and cutoffs of up to 260 eV on a coarser mesh, and by a remainder that is fitted to higher cutoffs in small cells, changes it by +0.24 eV. The numerical error is about ±0.07 eV, mostly from the basis.", "The remaining notes are on the crystal's structure and ground state.", "The crystal's relaxation began in space group P2_1/c with 16 atoms in the primitive cell, and ended within 0.03 Å of the higher symmetry of space group Pbcm.", "The crystal lies 7 meV per atom above another structure of this formula, a measured one (COD 2106293) in space group P-1."]}, "run_times": {"this_property": ["G₀W₀@r²SCAN quasiparticle energies with their ground state, 4 runs (16 atoms): from 8 s (2 k-points, 571 bands, 100 eV screening cutoff) to 32 s (16 k-points, 571 bands, 100 eV screening cutoff) on 4 vCPUs (AMD EPYC), summing to 81 s.", "G₀W₀@r²SCAN quasiparticle energies with their ground state, 2 runs (16 atoms): 25 s (2 k-points, 2,218 bands, 260 eV screening cutoff) and 26 s (32 k-points, 571 bands, 100 eV screening cutoff) on 16 vCPUs (AMD EPYC).", "r²SCAN single point with band energies (16 atoms, 54 k-points, bands at 10 k-points): 10 s on 4 vCPUs (Intel Xeon).", "r²SCAN+SOC single point with band energies (16 atoms, 54 k-points, with a search for the band edges over many further k-points): 16 s on 16 vCPUs (AMD EPYC).", "Together these used 24 vCPU-minutes."]}}